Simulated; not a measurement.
{"material": "amorphous Sm₀.₉Ti₀.₁O₁.₅₅ on Si", "family": "amorphous insulators on silicon, germanium and other cubic channels", "design": {"channel": "Si", "host": "Sm", "guest": "Ti", "share": 0.1, "nitrogen": 0}, "what": "one periodic stack of amorphous Sm₀.₉Ti₀.₁O₁.₅₅ and Si(001), with two interfaces", "formula": "Sm36Ti4O78Si88", "method": "A stack is periodic, with two abrupt interfaces on Si(001), and has no native oxide, interlayer, hydrogen or fixed charge. The insulator has just enough extra anions to take the electrons of the faces' cut bonds. The insulator was melted and quenched between the faces by the learned potential PET-MAD, with every mass set to 25 u, under restraints that keep the channel whole, its back bonds free of anions, the anions apart and the film unpolarised. Then r²SCAN relaxed it for up to about eight steps at one k-point, with the channel's inner planes held, and lined up the two sides by the potentials at their atoms. The insulator's edges are medians over 6 cells of the glass alone, which PET-MAD quenched and r²SCAN relaxed. They are from PBE0 with 1/ε∞ of exact exchange, in one snapshot of PET-MAD's zero-point and 300 K vibrations. The channel's edges are HSE06's at r²SCAN's lattice, with the valence edge raised as spin–orbit coupling raises r²SCAN's. The code is our DFT code, but for the channel's lattice and spin–orbit shift and the glass's ε∞, which are VASP's.", "check_against_measurements": {"summary": "This method failed its check, against internal photoemission from one group on 12 channels and photoemission from seven groups on silicon. Between channels, a change in the insulator's conduction edge over the channel's valence edge was 0.68 eV off (root mean square), where 0.5 was allowed and predicting no change gives 0.70. A change of insulator was 0.69 eV off for electrons, against 0.64, and 0.87 for holes, against 0.92. Without silica, both were about twice as far off as predicting no change. Against internal photoemission, the conduction edges of insulators other than silica lay 0.5 eV too low on silicon, on average, and 0.5 eV too high on germanium. Barriers for holes were 0.7 eV too high on average, and Al₂O₃'s and HfO₂'s on silicon 0.9 to 2.3 eV too high. Nine of the alloy channels weren't compared, SiGe among them. The channel's gap, which the barrier for electrons subtracts, is unchecked, as are the density, the permittivity and the bonds.", "properties": {}}, "known_limit": "Where our DFT code holds a lanthanide's 4f shell in the core, it uses pslibrary's PAW files with an added f projector. That projector was set by agreement with VASP, so a repeat in VASP isn't wholly independent.", "caveats": ["The potential feels no long-range field, and it sets where the ions near the interface end up, and so the interface's dipole. Melting eight pairs again in r²SCAN moved their mean barriers by up to 0.7 eV, and the standard errors leave that out.", "A stack has a gap if r²SCAN gives it over 0.3 eV at its one k-point. The others are averaged in, and the mean is unsound if they are the majority.", "The learned potential treated Sm as Y. DFT has Sm with its 4f shell in the core, so the edges leave out any 4f levels.", "By our own rule, a cell is partly crystallised if its cations' strongest Bragg peak is over half a perfect crystal's. Glassy ones have 0.15 to 0.4 of it, and some lie between.", "The hybrid's gaps of these glasses can miss those of real films by about 2 eV either way. Silica's is 9.9 eV against a measured 8.9 (Afanas'ev and Stesmans, 2000)."], "this_stack": {"electron_barrier_ev": 1.798, "hole_barrier_ev": 2.497, "r2scan_gap_at_one_k_point_ev": 1.195}, "mean_of_all_stacks": {"electron_barrier_ev": 1.658, "hole_barrier_ev": 2.634, "percent_with_a_gap": 100.0}, "partly_crystallised": false, "strongest_bragg_peak_of_the_cations": 0.378, "mean_atom_of_the_channel_faces": {"bonds_to_insulator_anions": 2.062, "bonds_to_insulator_cations": 0.062, "bonds_along_the_face": 0.0, "share_with_under_four_bonds": 0.0}, "largest_force_left_ev_angstrom": 0.098, "quench_ps": 13.8, "structure_from_learned_potential": {"lattice_angstrom": [[10.88, 0.0, 0.0], [0.0, 10.88, 0.0], [0.0, 0.0, 30.276]], "sites_fractional": [["Si", 0.9699, 0.9784, 0.4533], ["Si", 0.2662, 0.2652, 0.4472], ["Si", 0.0147, 0.5128, 0.4466], ["Si", 0.234, 0.7152, 0.453], ["Si", 0.515, 0.0306, 0.4503], ["Si", 0.727, 0.2317, 0.4495], ["Si", 0.4784, 0.4659, 0.4548], ["Si", 0.765, 0.7673, 0.4486], ["Si", 0.1234, 0.3719, 0.4028], ["Si", 0.3774, 0.1296, 0.4026], ["Si", 0.1253, 0.8719, 0.4111], ["Si", 0.3788, 0.6168, 0.4074], ["Si", 0.6193, 0.3716, 0.405], ["Si", 0.8709, 0.1208, 0.4054], ["Si", 0.62, 0.8782, 0.4067], ["Si", 0.8733, 0.6264, 0.4038], ["Si", 0.9961, 0.2461, 0.3599], ["Si", 0.2476, 0.9967, 0.3621], ["Si", 0.0038, 0.7523, 0.3606], ["Si", 0.2512, 0.4997, 0.3595], ["Si", 0.5006, 0.2507, 0.3576], ["Si", 0.7464, 0.9985, 0.3596], ["Si", 0.4984, 0.7486, 0.3615], ["Si", 0.7474, 0.498, 0.3603], ["Si", 0.125, 0.125, 0.3144], ["Si", 0.375, 0.375, 0.3144], ["Si", 0.125, 0.625, 0.3144], ["Si", 0.375, 0.875, 0.3144], ["Si", 0.625, 0.125, 0.3144], ["Si", 0.875, 0.375, 0.3144], ["Si", 0.625, 0.625, 0.3144], ["Si", 0.875, 0.875, 0.3144], ["Si", 0.0, 0.0, 0.2695], ["Si", 0.25, 0.25, 0.2695], ["Si", 0.0, 0.5, 0.2695], ["Si", 0.25, 0.75, 0.2695], ["Si", 0.5, 0.0, 0.2695], ["Si", 0.75, 0.25, 0.2695], ["Si", 0.5, 0.5, 0.2695], ["Si", 0.75, 0.75, 0.2695], ["Si", 0.125, 0.375, 0.2246], ["Si", 0.375, 0.125, 0.2246], ["Si", 0.125, 0.875, 0.2246], ["Si", 0.375, 0.625, 0.2246], ["Si", 0.625, 0.375, 0.2246], ["Si", 0.875, 0.125, 0.2246], ["Si", 0.625, 0.875, 0.2246], ["Si", 0.875, 0.625, 0.2246], ["Si", 0.0, 0.25, 0.1797], ["Si", 0.25, 0.0, 0.1797], ["Si", 0.0, 0.75, 0.1797], ["Si", 0.25, 0.5, 0.1797], ["Si", 0.5, 0.25, 0.1797], ["Si", 0.75, 0.0, 0.1797], ["Si", 0.5, 0.75, 0.1797], ["Si", 0.75, 0.5, 0.1797], ["Si", 0.125, 0.125, 0.1348], ["Si", 0.375, 0.375, 0.1348], ["Si", 0.125, 0.625, 0.1348], ["Si", 0.375, 0.875, 0.1348], ["Si", 0.625, 0.125, 0.1348], ["Si", 0.875, 0.375, 0.1348], ["Si", 0.625, 0.625, 0.1348], ["Si", 0.875, 0.875, 0.1348], ["Si", 0.9964, 0.0028, 0.0879], ["Si", 0.2511, 0.2519, 0.088], ["Si", 0.9989, 0.5031, 0.0901], ["Si", 0.2503, 0.7542, 0.0906], ["Si", 0.4929, 0.004, 0.0875], ["Si", 0.751, 0.2507, 0.088], ["Si", 0.4978, 0.499, 0.0888], ["Si", 0.7508, 0.7522, 0.0881], ["Si", 0.1335, 0.3901, 0.0451], ["Si", 0.3651, 0.1266, 0.0388], ["Si", 0.121, 0.8718, 0.045], ["Si", 0.3822, 0.6392, 0.0456], ["Si", 0.6187, 0.3705, 0.0426], ["Si", 0.8822, 0.1349, 0.0397], ["Si", 0.6235, 0.8811, 0.0436], ["Si", 0.8729, 0.6201, 0.0431], ["Si", 0.9929, 0.2958, 0.998], ["Si", 0.2351, 0.991, 0.9954], ["Si", 0.0159, 0.7295, 0.9994], ["Si", 0.2377, 0.5425, 0.0019], ["Si", 0.5143, 0.2302, 0.9936], ["Si", 0.7282, 0.0252, 0.9995], ["Si", 0.5335, 0.7276, 0.9978], ["Si", 0.7421, 0.4959, 0.9983], ["O", 0.4468, 0.9889, 0.4957], ["O", 0.9149, 0.8347, 0.7596], ["Sm", 0.9487, 0.0153, 0.7261], ["O", 0.8933, 0.5539, 0.8849], ["Sm", 0.2646, 0.3478, 0.9159], ["O", 0.3029, 0.4999, 0.5812], ["O", 0.4239, 0.4208, 0.8797], ["Sm", 0.7557, 0.2237, 0.8174], ["O", 0.9681, 0.4575, 0.4951], ["O", 0.3746, 0.863, 0.6723], ["Sm", 0.4469, 0.8881, 0.8149], ["O", 0.0683, 0.5712, 0.5888], ["O", 0.0847, 0.0544, 0.7761], ["O", 0.3566, 0.3782, 0.4672], ["Sm", 0.1051, 0.876, 0.8184], ["O", 0.3571, 0.922, 0.5788], ["O", 0.4021, 0.9947, 0.8789], ["O", 0.1293, 0.3012, 0.5629], ["O", 0.1424, 0.0348, 0.9549], ["Sm", 0.0819, 0.2138, 0.6309], ["Sm", 0.4916, 0.0105, 0.6334], ["O", 0.5982, 0.0933, 0.8309], ["O", 0.6239, 0.1287, 0.4642], ["Ti", 0.2621, 0.9539, 0.9065], ["Sm", 0.2112, 0.8682, 0.6299], ["O", 0.6537, 0.8515, 0.8722], ["Sm", 0.6334, 0.0482, 0.8996], ["O", 0.7746, 0.9683, 0.9524], ["O", 0.7613, 0.6995, 0.6581], ["Sm", 0.9178, 0.5075, 0.8108], ["O", 0.7932, 0.0696, 0.7684], ["O", 0.9657, 0.7808, 0.9517], ["O", 0.8296, 0.368, 0.7639], ["O", 0.9273, 0.3101, 0.8477], ["Sm", 0.4585, 0.819, 0.5327], ["O", 0.9459, 0.8305, 0.864], ["O", 0.331, 0.9171, 0.9635], ["Sm", 0.8715, 0.3673, 0.9137], ["O", 0.1919, 0.2121, 0.7016], ["O", 0.4272, 0.1029, 0.6914], ["Sm", 0.4646, 0.3953, 0.6086], ["O", 0.8308, 0.059, 0.8662], ["O", 0.5964, 0.819, 0.5865], ["O", 0.2043, 0.6722, 0.6556], ["Sm", 0.707, 0.6963, 0.9158], ["O", 0.8704, 0.8671, 0.4626], ["Sm", 0.9572, 0.9738, 0.915], ["O", 0.267, 0.8601, 0.7774], ["O", 0.6702, 0.045, 0.667], ["Sm", 0.4453, 0.2379, 0.8189], ["O", 0.7093, 0.4739, 0.9435], ["Sm", 0.0941, 0.7128, 0.7305], ["Ti", 0.6542, 0.6797, 0.6121], ["Sm", 0.6721, 0.4065, 0.7179], ["O", 0.0496, 0.2927, 0.9469], ["O", 0.1987, 0.5245, 0.8803], ["O", 0.2596, 0.2537, 0.8528], ["Sm", 0.5956, 0.0614, 0.7383], ["O", 0.6569, 0.6382, 0.9929], ["O", 0.2607, 0.6096, 0.7394], ["Sm", 0.7825, 0.9062, 0.8191], ["O", 0.6148, 0.3727, 0.8353], ["O", 0.6159, 0.1187, 0.98], ["O", 0.5808, 0.3217, 0.6596], ["Sm", 0.7527, 0.7172, 0.7342], ["O", 0.5776, 0.5884, 0.73], ["O", 0.5906, 0.5754, 0.8817], ["O", 0.1065, 0.9024, 0.6928], ["O", 0.5498, 0.4896, 0.5012], ["Sm", 0.9947, 0.3582, 0.7192], ["O", 0.3889, 0.3954, 0.7765], ["Sm", 0.2666, 0.0135, 0.7278], ["O", 0.7084, 0.6957, 0.4904], ["Ti", 0.5859, 0.3985, 0.8983], ["O", 0.3175, 0.5044, 0.9591], ["O", 0.0783, 0.4205, 0.655], ["O", 0.3391, 0.4468, 0.6637], ["O", 0.2971, 0.7373, 0.5005], ["O", 0.1276, 0.6055, 0.4655], ["Sm", 0.09, 0.2062, 0.8248], ["O", 0.4087, 0.6723, 0.8275], ["Sm", 0.7492, 0.5087, 0.5121], ["O", 0.945, 0.5886, 0.7129], ["Sm", 0.403, 0.6541, 0.6935], ["O", 0.1626, 0.052, 0.6035], ["O", 0.4702, 0.2849, 0.9457], ["Sm", 0.2418, 0.5184, 0.8036], ["O", 0.226, 0.7984, 0.8857], ["Sm", 0.9704, 0.2287, 0.5243], ["O", 0.6968, 0.2612, 0.8997], ["O", 0.7524, 0.5627, 0.581], ["Sm", 0.5614, 0.5544, 0.8073], ["Sm", 0.1588, 0.4849, 0.5341], ["O", 0.0889, 0.389, 0.783], ["O", 0.8982, 0.2111, 0.5894], ["Sm", 0.056, 0.6661, 0.8937], ["Sm", 0.376, 0.2935, 0.7111], ["O", 0.5064, 0.7424, 0.945], ["O", 0.4299, 0.1916, 0.5904], ["O", 0.7539, 0.6227, 0.7966], ["O", 0.9981, 0.0466, 0.4988], ["Ti", 0.1999, 0.5207, 0.631], ["O", 0.1274, 0.0227, 0.87], ["O", 0.4038, 0.0711, 0.7777], ["O", 0.9349, 0.1783, 0.683], ["O", 0.2083, 0.1951, 0.4885], ["O", 0.8213, 0.3963, 0.6685], ["Sm", 0.9066, 0.5514, 0.6389], ["Sm", 0.3835, 0.6311, 0.8984], ["O", 0.869, 0.3818, 0.9897], ["O", 0.617, 0.863, 0.7684], ["O", 0.1235, 0.6297, 0.9804], ["O", 0.0749, 0.6563, 0.8085], ["Sm", 0.7676, 0.2108, 0.6428], ["Sm", 0.2899, 0.1079, 0.5506], ["O", 0.585, 0.2554, 0.7531], ["O", 0.7821, 0.2992, 0.4935], ["O", 0.52, 0.5982, 0.6296]]}, "structure_after_r2scan": {"lattice_angstrom": [[10.88, 0.0, 0.0], [0.0, 10.88, 0.0], [0.0, 0.0, 30.276]], "sites_fractional": [["Si", 0.9754, 0.977, 0.4528], ["Si", 0.2665, 0.2723, 0.4471], ["Si", 0.0111, 0.5164, 0.4422], ["Si", 0.232, 0.7181, 0.4493], ["Si", 0.5194, 0.0255, 0.4474], ["Si", 0.7235, 0.2302, 0.4499], ["Si", 0.4744, 0.4759, 0.4526], ["Si", 0.7619, 0.7784, 0.448], ["Si", 0.123, 0.3734, 0.4014], ["Si", 0.3762, 0.1312, 0.4037], ["Si", 0.1256, 0.8749, 0.4093], ["Si", 0.3782, 0.6218, 0.4048], ["Si", 0.6175, 0.3722, 0.4056], ["Si", 0.8723, 0.1224, 0.4067], ["Si", 0.6237, 0.8823, 0.4028], ["Si", 0.8657, 0.63, 0.4033], ["Si", 0.996, 0.2455, 0.3596], ["Si", 0.2485, 0.9991, 0.3613], ["Si", 0.0028, 0.7525, 0.3603], ["Si", 0.2517, 0.5002, 0.3584], ["Si", 0.4996, 0.2503, 0.3578], ["Si", 0.7513, 0.0027, 0.3584], ["Si", 0.5006, 0.7502, 0.3598], ["Si", 0.7451, 0.4976, 0.3601], ["Si", 0.125, 0.125, 0.3144], ["Si", 0.375, 0.375, 0.3144], ["Si", 0.125, 0.625, 0.3144], ["Si", 0.375, 0.875, 0.3144], ["Si", 0.625, 0.125, 0.3144], ["Si", 0.875, 0.375, 0.3144], ["Si", 0.625, 0.625, 0.3144], ["Si", 0.875, 0.875, 0.3144], ["Si", 0.0, 0.0, 0.2695], ["Si", 0.25, 0.25, 0.2695], ["Si", 0.0, 0.5, 0.2695], ["Si", 0.25, 0.75, 0.2695], ["Si", 0.5, 0.0, 0.2695], ["Si", 0.75, 0.25, 0.2695], ["Si", 0.5, 0.5, 0.2695], ["Si", 0.75, 0.75, 0.2695], ["Si", 0.125, 0.375, 0.2246], ["Si", 0.375, 0.125, 0.2246], ["Si", 0.125, 0.875, 0.2246], ["Si", 0.375, 0.625, 0.2246], ["Si", 0.625, 0.375, 0.2246], ["Si", 0.875, 0.125, 0.2246], ["Si", 0.625, 0.875, 0.2246], ["Si", 0.875, 0.625, 0.2246], ["Si", 0.0, 0.25, 0.1797], ["Si", 0.25, 0.0, 0.1797], ["Si", 0.0, 0.75, 0.1797], ["Si", 0.25, 0.5, 0.1797], ["Si", 0.5, 0.25, 0.1797], ["Si", 0.75, 0.0, 0.1797], ["Si", 0.5, 0.75, 0.1797], ["Si", 0.75, 0.5, 0.1797], ["Si", 0.125, 0.125, 0.1348], ["Si", 0.375, 0.375, 0.1348], ["Si", 0.125, 0.625, 0.1348], ["Si", 0.375, 0.875, 0.1348], ["Si", 0.625, 0.125, 0.1348], ["Si", 0.875, 0.375, 0.1348], ["Si", 0.625, 0.625, 0.1348], ["Si", 0.875, 0.875, 0.1348], ["Si", 0.9993, 0.9998, 0.0885], ["Si", 0.2526, 0.2487, 0.0891], ["Si", 0.0016, 0.5002, 0.0912], ["Si", 0.252, 0.753, 0.091], ["Si", 0.4945, 0.0013, 0.0887], ["Si", 0.7514, 0.2482, 0.0891], ["Si", 0.4988, 0.4974, 0.0898], ["Si", 0.7532, 0.7488, 0.0895], ["Si", 0.1347, 0.3842, 0.0467], ["Si", 0.3654, 0.1214, 0.0407], ["Si", 0.1231, 0.8694, 0.0449], ["Si", 0.3839, 0.6364, 0.0468], ["Si", 0.6173, 0.3656, 0.0449], ["Si", 0.8811, 0.1286, 0.0416], ["Si", 0.6248, 0.8756, 0.0463], ["Si", 0.8732, 0.6145, 0.0451], ["Si", 0.9905, 0.2879, 0.0021], ["Si", 0.242, 0.9863, 0.9959], ["Si", 0.0167, 0.722, 0.0024], ["Si", 0.24, 0.5354, 0.0045], ["Si", 0.5145, 0.2238, 0.9969], ["Si", 0.7273, 0.0176, 0.0023], ["Si", 0.5401, 0.7223, 0.0003], ["Si", 0.7429, 0.4863, 0.0011], ["O", 0.4551, 0.962, 0.4903], ["O", 0.9305, 0.8161, 0.7623], ["Sm", 0.9454, 0.9909, 0.718], ["O", 0.8901, 0.5431, 0.8881], ["Sm", 0.2595, 0.3277, 0.9204], ["O", 0.3222, 0.5074, 0.5774], ["O", 0.4241, 0.4052, 0.8805], ["Sm", 0.7575, 0.2067, 0.814], ["O", 0.9692, 0.4647, 0.4914], ["O", 0.3768, 0.8466, 0.6666], ["Sm", 0.4463, 0.8728, 0.8142], ["O", 0.0941, 0.6074, 0.5889], ["O", 0.0839, 0.0398, 0.7694], ["O", 0.3563, 0.3861, 0.4668], ["Sm", 0.0991, 0.861, 0.8156], ["O", 0.3694, 0.8844, 0.5715], ["O", 0.4018, 0.0039, 0.8787], ["O", 0.1245, 0.3333, 0.5613], ["O", 0.153, 0.0354, 0.9549], ["Sm", 0.0983, 0.204, 0.623], ["Sm", 0.5004, 0.985, 0.6266], ["O", 0.6023, 0.0605, 0.8277], ["O", 0.622, 0.1259, 0.4654], ["Ti", 0.2648, 0.951, 0.9064], ["Sm", 0.2098, 0.8316, 0.6188], ["O", 0.6445, 0.8338, 0.8727], ["Sm", 0.622, 0.0325, 0.9019], ["O", 0.7694, 0.9582, 0.955], ["O", 0.7737, 0.6921, 0.6549], ["Sm", 0.9243, 0.4944, 0.8104], ["O", 0.7976, 0.0472, 0.7657], ["O", 0.9615, 0.771, 0.9553], ["O", 0.8398, 0.3481, 0.7608], ["O", 0.928, 0.3012, 0.8473], ["Sm", 0.4825, 0.7759, 0.5238], ["O", 0.9414, 0.8172, 0.8674], ["O", 0.3378, 0.9134, 0.9637], ["Sm", 0.8668, 0.3491, 0.9152], ["O", 0.1976, 0.2036, 0.6978], ["O", 0.4353, 0.0866, 0.6862], ["Sm", 0.4773, 0.3761, 0.6004], ["O", 0.8323, 0.0495, 0.8667], ["O", 0.606, 0.8034, 0.5846], ["O", 0.2229, 0.6482, 0.66], ["Sm", 0.724, 0.6841, 0.9167], ["O", 0.8715, 0.8706, 0.4642], ["Sm", 0.9582, 0.9694, 0.9176], ["O", 0.2628, 0.8377, 0.7714], ["O", 0.6875, 0.0182, 0.6644], ["Sm", 0.4465, 0.2156, 0.8205], ["O", 0.7067, 0.461, 0.9474], ["Sm", 0.1168, 0.6923, 0.7293], ["Ti", 0.6675, 0.6667, 0.6096], ["Sm", 0.6855, 0.3889, 0.7127], ["O", 0.0431, 0.2729, 0.951], ["O", 0.1991, 0.5067, 0.8861], ["O", 0.2551, 0.255, 0.851], ["Sm", 0.5989, 0.0389, 0.7344], ["O", 0.662, 0.6315, 0.9967], ["O", 0.2842, 0.5824, 0.7417], ["Sm", 0.7792, 0.8892, 0.8193], ["O", 0.6203, 0.3584, 0.8372], ["O", 0.616, 0.1126, 0.9848], ["O", 0.5888, 0.2977, 0.6546], ["Sm", 0.7668, 0.7006, 0.7324], ["O", 0.5931, 0.57, 0.7284], ["O", 0.5936, 0.5596, 0.8841], ["O", 0.1055, 0.8748, 0.6848], ["O", 0.5392, 0.5178, 0.499], ["Sm", 0.0105, 0.3391, 0.7148], ["O", 0.4069, 0.3786, 0.7773], ["Sm", 0.2657, 0.9961, 0.7193], ["O", 0.6924, 0.7182, 0.4903], ["Ti", 0.5834, 0.386, 0.8988], ["O", 0.3207, 0.4922, 0.9628], ["O", 0.0919, 0.4168, 0.6501], ["O", 0.3507, 0.4264, 0.6574], ["O", 0.2881, 0.7183, 0.4992], ["O", 0.1193, 0.6152, 0.458], ["Sm", 0.0876, 0.1895, 0.8218], ["O", 0.41, 0.6589, 0.8293], ["Sm", 0.7529, 0.5171, 0.5047], ["O", 0.9481, 0.5718, 0.7132], ["Sm", 0.4196, 0.6434, 0.6921], ["O", 0.1823, 0.033, 0.5974], ["O", 0.4672, 0.2725, 0.949], ["Sm", 0.2517, 0.4909, 0.809], ["O", 0.2364, 0.794, 0.8867], ["Sm", 0.9876, 0.2366, 0.5166], ["O", 0.6869, 0.2427, 0.9027], ["O", 0.765, 0.5581, 0.5756], ["Sm", 0.5634, 0.5389, 0.8057], ["Sm", 0.1709, 0.5163, 0.5293], ["O", 0.0959, 0.3735, 0.7816], ["O", 0.9172, 0.1897, 0.5817], ["Sm", 0.0604, 0.6543, 0.8971], ["Sm", 0.3889, 0.2798, 0.7091], ["O", 0.5153, 0.7398, 0.9479], ["O", 0.4405, 0.1663, 0.5823], ["O", 0.7589, 0.6152, 0.7988], ["O", 0.0217, 0.0383, 0.4975], ["Ti", 0.2183, 0.5099, 0.6276], ["O", 0.1304, 0.0128, 0.8695], ["O", 0.3976, 0.0581, 0.7744], ["O", 0.946, 0.1616, 0.6757], ["O", 0.2084, 0.2048, 0.4892], ["O", 0.8356, 0.38, 0.6611], ["Sm", 0.9236, 0.5467, 0.6347], ["Sm", 0.3902, 0.6237, 0.9023], ["O", 0.8718, 0.3802, 0.9936], ["O", 0.6122, 0.8394, 0.7663], ["O", 0.1265, 0.6244, 0.9832], ["O", 0.0847, 0.6388, 0.8125], ["Sm", 0.7779, 0.1895, 0.6343], ["Sm", 0.3074, 0.0691, 0.54], ["O", 0.5968, 0.2368, 0.7525], ["O", 0.7773, 0.3008, 0.4934], ["O", 0.5414, 0.5775, 0.6288]]}, "definitions": "The barrier for holes is the channel's valence edge less the insulator's, and that for electrons is the insulator's conduction edge less the channel's. By our own rule, the glass's valence edge passes over one filled level for every 20 anions, which in oxides usually puts it 0.2 to 0.7 eV under the highest, and with nitrogen can put it further. Its conduction edge passes over up to as many empty levels that are spread over fewer than ten atoms.", "run_times": ["r²SCAN and HSE06 on the channel's crystal in our DFT code (8 atoms): 26 s on 16 vCPUs (Intel Xeon).", "melt, quench and vibrations of the glass with PET-MAD, 6 runs (97 atoms): 1,879 to 2,250 s each on 4 vCPUs (AMD EPYC).", "r²SCAN relaxation of the glass in our DFT code, 6 runs (97 atoms): 173 to 703 s each on 16 vCPUs (AMD EPYC, Intel Xeon).", "levels of the glass in our DFT code, once with HSE06 and twice with dielectric-dependent PBE0, 6 runs (97 atoms): 333 to 604 s each on 16 vCPUs (AMD EPYC, Intel Xeon).", "melt and quench of the insulator on the channel with PET-MAD, 10 runs (206 atoms): 610 to 1,361 s each on 16 vCPUs (AMD EPYC, Intel Xeon).", "r²SCAN relaxation of the stack in our DFT code, 10 runs (206 atoms): 108 to 356 s each on 16 vCPUs (AMD EPYC, Intel Xeon)."]}